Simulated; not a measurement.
{"formula": "Ta4Mn3Fe", "space_group": "Pmmm", "property": "electric field gradients and quadrupole couplings", "method": {"name": "r²SCAN", "program": "dft", "known_error": "In our tests on 74 crystals, none a known magnet or with a U, 83 quadrupole couplings lay typically 10% from the measured ones, but small ones can be far off, and in four salts with nearly degenerate d orbitals Fe's Mössbauer splittings were mostly 1.6 to 3 times too large."}, "notes": ["The gradients are for atoms at rest. Vzz is the tensor's principal value of largest size. A coupling is the size of eQVzz/h, for the isotope's tabulated quadrupole moment Q (Stone, IAEA, INDC(NDS)-0833, 2021). A site's number counts its element's sites in the structure's order.", "Spin–orbit coupling is left out, which can move the gradients at and beside Ta. In our tests it moved some heavy elements' by next to nothing, and Bi's in Bi₂Se₃ by over half.", "The gradients are those of the magnetic state, whose order, uneven filling of the orbitals or slight distortion can give a site a gradient or an asymmetry that the structure's symmetry forbids. Where it makes a site's atoms differ, the largest is given. An NQR line leaves out the hyperfine field of that order, which would split it.", "The remaining notes are on the crystal's structure and ground state.", "r²SCAN puts the magnetic metals Cr, Fe and Co too low in energy beside many of their compounds, so one that has been made can seem unstable, most of all where that element is among its competing phases.", "r²SCAN can give a metal moments that are too large, or that the real one lacks, and can choose the wrong order."], "caution": "Some of these results are doubtful; see the notes after them.", "structure": {"cell": {"a": 3.052, "b": 4.309, "c": 8.606}, "sites": [["Ta", "1a", 0, 0, 0], ["Ta", "1c", 0, 0, 0.5], ["Ta", "2r", 0, 0.5, 0.2488], ["Mn", "1f", 0.5, 0.5, 0], ["Mn", "2s", 0.5, 0, 0.2506], ["Fe", "1h", 0.5, 0.5, 0.5]], "relaxed_in": "r²SCAN", "starting_structure": "a calculated one from the Alexandria database"}, "values": {"sites": {"Ta1": {"Vzz_1e21_V_per_m2": 1.02, "asymmetry": 0.27, "isotope": "181Ta", "quadrupole_coupling_size_MHz": 78.4, "highest_NQR_line_MHz": 16.7}, "Ta2": {"Vzz_1e21_V_per_m2": 3.66, "asymmetry": 0.12, "isotope": "181Ta", "quadrupole_coupling_size_MHz": 281, "highest_NQR_line_MHz": 60.1}, "Ta3": {"Vzz_1e21_V_per_m2": 1.63, "asymmetry": 0.58, "isotope": "181Ta", "quadrupole_coupling_size_MHz": 125, "highest_NQR_line_MHz": 25.9}, "Mn1": {"Vzz_1e21_V_per_m2": 0.4, "asymmetry": 0.12, "Vzz_axis": "along a", "isotope": "55Mn", "quadrupole_coupling_size_MHz": 3.16, "highest_NQR_line_MHz": 0.945}, "Mn2": {"Vzz_1e21_V_per_m2": -0.46, "asymmetry": 0.03, "Vzz_axis": "along a", "isotope": "55Mn", "quadrupole_coupling_size_MHz": 3.71, "highest_NQR_line_MHz": 1.11}, "Fe": {"Vzz_1e21_V_per_m2": 1.11, "asymmetry": 0.27}}}, "ground_state": {"method": "r²SCAN", "program": "dft", "energy_above_hull_meV_per_atom": 27, "magnetic_order": "ferromagnetic", "kind_of_order_is_decided_in_this_method": false}, "notes_on_the_results": {"notes": ["By Löwdin's projections, Mn1's d orbitals hold 5.99 electrons, and dxy + dx²−y² − (dxz + dyz)/2 − dz² is +0.02, with z along the axis of Vzz; Mn2's d orbitals hold 5.98 electrons, and dxy + dx²−y² − (dxz + dyz)/2 − dz² is −0.01, with z along the axis of Vzz. These counts move charge from anions to cations, so they compare only between sites with like neighbours, and to about 0.03 electron. A positive imbalance makes Vzz more positive, but uneven p orbitals, which aren't counted, often outweigh it.", "At Ta1, Ta2, Ta3 and Fe, a coarser mesh of k-points may change the gradient by up to a quarter, or by 0.04 × 10²¹ V/m² where it is small.", "The remaining notes are on the crystal's structure and ground state.", "The magnetic order is undecided, since the lowest states are too close to rank with confidence."]}, "run_times": {"this_property": ["r²SCAN single point with electric field gradients, 2 runs (8 atoms, spin-polarised): 70 s (1,632 k-points) and 2.0 min (3,458 k-points) on 16 vCPUs (AMD EPYC).", "r²SCAN single point (8 atoms, 704 k-points, spin-polarised): 41 s on 16 vCPUs (AMD EPYC).", "Together these used 62 vCPU-minutes."]}}